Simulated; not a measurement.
{"series": "Core levels of the products of the adsorption of compounds of Ti on bare RuAl(110)", "what_changes": "the ligands", "about": "These values are gathered from the members' own records, and the series may have further members that aren't given here. A pair of members is compared in the methods that have both. The methods disagree on it if two put it in opposite orders, each by more than any stated margin, and it's otherwise too close to tell if one is within that margin. Signs are counted likewise. A percentage is null where the mean size is within the margin. Agreement between methods doesn't show that they're right.", "quantities": [{"quantity": "Ti 2p3/2 binding energy from the Fermi level, in eV", "methods_and_checks": ["Plane-wave PAW DFT in VASP 6.6.1, as the difference of total energies with and without a core hole, corrected on a surface for the hole's periodic images. Each functional takes the same structure, which r²SCAN+rVV10 in our DFT code relaxed, mostly from a learned potential's proposal. Each element's binding energies are tied to one measured line, so the functionals' agreement on their size shows little, and it's their changes between members that test them. The runs have a frozen core, and on our test molecules r²SCAN's 2p shifts of Al, Si, P and S were on average 6 to 7% larger than all-electron PySCF's, by up to 0.6 eV, and some metals' were off by as large a share or more. A small shift whose initial- and final-state parts nearly cancel can be off by a larger one. A member with unlike atoms of an element gives the sort that its note names. Unless the quantity names an element, that atom can be of another element from one member to the next, as the one that binds comes first. Outside metals each face has its own zero, its vacuum level, so a change of binding energy between faces includes that of their potentials, and spectra wouldn't show it as it stands. Members can differ in their site and coverage, and their own records have the known errors."], "members": [{"member": "TiCl4", "note": "2p3/2 of Ti in Cl3Ti, bonded to 3 Cl, and to Ru and 2 Al of the surface; its own record has a doubt; its sort is unchecked against measurements. The runs have no spin, and for such a Ti cases with and without spin compare poorly.", "RPBE": 454.64, "PBEsol": 454.6}, {"member": "TiBr4", "note": "2p3/2 of Ti in Br3Ti, bonded to 3 Br, and to Ru and 2 Al of the surface; its own record has a doubt; its sort is unchecked against measurements. The runs have no spin, and for such a Ti cases with and without spin compare poorly.", "RPBE": 454.51, "PBEsol": 454.48}, {"member": "TiI4", "note": "The runs have no spin, and for such a Ti cases with and without spin compare poorly.", "RPBE": 454.5, "PBEsol": 454.49}]}, {"quantity": "shift of the named atom's line from the free molecule's, in eV", "methods_and_checks": ["Plane-wave PAW DFT in VASP 6.6.1, as the difference of total energies with and without a core hole, corrected on a surface for the hole's periodic images. Each functional takes the same structure, which r²SCAN+rVV10 in our DFT code relaxed, mostly from a learned potential's proposal. Each element's binding energies are tied to one measured line, so the functionals' agreement on their size shows little, and it's their changes between members that test them. The runs have a frozen core, and on our test molecules r²SCAN's 2p shifts of Al, Si, P and S were on average 6 to 7% larger than all-electron PySCF's, by up to 0.6 eV, and some metals' were off by as large a share or more. A small shift whose initial- and final-state parts nearly cancel can be off by a larger one. A member with unlike atoms of an element gives the sort that its note names. Unless the quantity names an element, that atom can be of another element from one member to the next, as the one that binds comes first. Outside metals each face has its own zero, its vacuum level, so a change of binding energy between faces includes that of their potentials, and spectra wouldn't show it as it stands. Members can differ in their site and coverage, and their own records have the known errors."], "members": [{"member": "TiCl4", "note": "2p3/2 of Ti in Cl3Ti, bonded to 3 Cl, and to Ru and 2 Al of the surface; counted from free TiCl4's Ti bonded to 4 Cl; its own record has a doubt; its sort is unchecked against measurements. The runs have no spin, and for such a Ti cases with and without spin compare poorly.", "RPBE": -5.38, "PBEsol": -5.15}, {"member": "TiBr4", "note": "2p3/2 of Ti in Br3Ti, bonded to 3 Br, and to Ru and 2 Al of the surface; counted from free TiBr4's Ti bonded to 4 Br; its own record has a doubt; its sort is unchecked against measurements. The runs have no spin, and for such a Ti cases with and without spin compare poorly.", "RPBE": -4.65, "PBEsol": -4.48}, {"member": "TiI4", "note": "The runs have no spin, and for such a Ti cases with and without spin compare poorly.", "RPBE": -3.69, "PBEsol": -3.53}]}, {"quantity": "shift from the substrate's own line, of a surface atom that the species has changed, in eV", "methods_and_checks": ["Plane-wave PAW DFT in VASP 6.6.1, as the difference of total energies with and without a core hole, corrected on a surface for the hole's periodic images. Each functional takes the same structure, which r²SCAN+rVV10 in our DFT code relaxed, mostly from a learned potential's proposal. Each element's binding energies are tied to one measured line, so the functionals' agreement on their size shows little, and it's their changes between members that test them. The runs have a frozen core, and on our test molecules r²SCAN's 2p shifts of Al, Si, P and S were on average 6 to 7% larger than all-electron PySCF's, by up to 0.6 eV, and some metals' were off by as large a share or more. A small shift whose initial- and final-state parts nearly cancel can be off by a larger one. A member with unlike atoms of an element gives the sort that its note names. Unless the quantity names an element, that atom can be of another element from one member to the next, as the one that binds comes first. Outside metals each face has its own zero, its vacuum level, so a change of binding energy between faces includes that of their potentials, and spectra wouldn't show it as it stands. Members can differ in their site and coverage, and their own records have the known errors."], "members": [{"member": "TiCl4", "note": "3d5/2 of surface Ru bonded to 6 Al and 4 Ru, and to Ti of the species; its sort is unchecked against measurements", "r²SCAN": 0.46, "RPBE": 0.45, "PBEsol": 0.43}, {"member": "TiBr4", "note": "3d5/2 of surface Ru bonded to 6 Al and 4 Ru, and to Ti of the species; its sort is unchecked against measurements", "r²SCAN": 0.5, "RPBE": 0.48, "PBEsol": 0.46}, {"member": "TiI4", "note": "3d5/2 of surface Ru bonded to 6 Al and 4 Ru, and to Ti and I of the species; its sort is unchecked against measurements", "r²SCAN": 0.46, "RPBE": 0.45, "PBEsol": 0.45}], "agreement": {"margin": 0.1, "all methods": {"on_each_member's_sign": {"agree": 3, "disagree": 0}, "on_each_pair's_order": {"agree": 0, "disagree": 0, "too_close_to_tell": 3}}, "RPBE against r²SCAN": {"on_each_member's_sign": {"agree": 3, "disagree": 0}, "on_each_pair's_order": {"agree": 0, "disagree": 0, "too_close_to_tell": 3}, "mean_difference": -0.0133, "mean_absolute_difference_as_percent_of_the_mean_size": 2.8, "mean_absolute_difference_in_changes_between_members_as_percent_of_their_mean_size": null}, "PBEsol against r²SCAN": {"on_each_member's_sign": {"agree": 3, "disagree": 0}, "on_each_pair's_order": {"agree": 0, "disagree": 0, "too_close_to_tell": 3}, "mean_difference": -0.0267, "mean_absolute_difference_as_percent_of_the_mean_size": 5.6, "mean_absolute_difference_in_changes_between_members_as_percent_of_their_mean_size": null}}}]}